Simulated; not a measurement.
{"formula": "Ge3N4", "space_group": "P31c", "property": "point defect", "of": {"defect": "N on Ge's site", "site": ["Ge", "6c", 0.0823, 0.5115, 0]}, "method": {"name": "HSE06 supercell at one k-point, with the atoms held where r²SCAN left them after a search in PBEsol, and corrected for its size", "program": "VASP 6.6.1, with our DFT code for the band gap and the permittivities, and pydefect 0.10.1 for the correction", "known_error": "This sort of defect wasn't checked systematically, but donors' levels deeper than 0.1 eV were 0.3 eV from measured ones on average, and anion vacancies' 0.5 eV."}, "notes": ["Charges from +1 to −1 were calculated, in a supercell of 84 atoms whose images lie 10.1 Å apart. There, at one mean-value k-point, away from Γ, VASP relaxed twelve defect structures with PBEsol, and then, with r²SCAN, the best at each charge that the defect held. A relaxation stops, often at its first step in the second functional, once it is predicted to gain under 4 meV more in the first or 8 meV in the second, and that gain is counted. One that runs out of steps may have up to 50 meV left. The size correction (after Kumagai and Oba) uses a static permittivity of 9.1 to 9.2 by axis. Of two sites it is on the one that is lowest at a charge of +1, by 0.17 eV in PBEsol. Its other charges were started only there, and on another site its levels may differ.", "Only the nearest neighbours are listed, so longer bonds may be left out.", "The remaining notes are on the crystal's structure and ground state.", "The gap in r²SCAN is typically 20 to 30% too narrow, by our tests."], "caution": "Some of these results are doubtful; see the notes after them.", "structure": {"cell": {"a": 8.215, "c": 5.94}, "sites": [["Ge", "6c", 0.0823, 0.5115, 0], ["Ge", "6c", 0.0859, 0.8326, 0.2963], ["N", "2a", 0, 0, 0.2972], ["N", "2b", "1/3", "2/3", 0.9391], ["N", "6c", 0.0032, 0.6835, 0.0428], ["N", "6c", 0.0447, 0.3884, 0.2722]], "relaxed_in": "r²SCAN", "starting_structure": "a calculated one from the Materials Project"}, "values": {"host_band_gap_eV": 3.8, "stable_charges": [1, 0, -1], "further_charges_may_be_stable": true, "transition_levels": [{"charges": "+1/0", "above_valence_band_eV": 0.82, "below_conduction_band_eV": 2.98}, {"charges": "0/-1", "above_valence_band_eV": 2.45, "below_conduction_band_eV": 1.34}]}, "ground_state": {"method": "r²SCAN", "program": "our DFT code", "energy_above_hull_meV_per_atom": 0, "magnetic_order": "none"}, "notes_on_the_results": {"notes": ["VASP then ran HSE06 on three of the defect's structures and on the perfect cell, with the atoms held. Those are the states that were stable in r²SCAN or might become so, and the hybrid hasn't tested any other charge. The valence-band top is the perfect cell's highest level, moved by r²SCAN's step from its k-point to the true top, and the gap of 3.8 eV is HSE06's by our DFT code.", "As the Fermi level rises through the gap, the defect's charge seems to go from +1 to 0, then −1. (+1/0) lies 0.82 eV above the valence-band top and 2.98 eV below the conduction-band bottom. (0/−1) lies 2.45 eV above the valence-band top and 1.34 eV below the conduction-band bottom.", "Counting from the valence-band top, the study from r²SCAN's energies, in the same gap, has (+1/0) at 0.81 eV; (0/−1) at 2.47 eV.", "At a charge of +1, it has 4 N at 1.48 to 1.60 Å, where Ge had 4 N at 1.84 Å. At a charge of 0, with one unpaired electron and 52% of the atoms' spin on one N, it has 3 N at 1.40 to 1.43 Å, where Ge had 4 N at 1.84 Å (of which 1 N is now 2.47 Å away), and lies 0.6 Å off the site. At a charge of −1, it has 3 N at 1.38 to 1.45 Å, where Ge had 4 N at 1.84 Å (of which 1 N is now 2.54 Å away), and lies 0.6 Å off the site.", "The study in r²SCAN has these doubts, which the hybrid hasn't tested. A separate search, for the crystal's doping limits, found this defect lower, with a formation energy at the valence-band top of 5.36 eV at a charge of +2, 6.11 eV at +1, 12.74 eV at −2, 16.30 eV at −3, 19.86 eV at −4 and 24.37 eV at −5, though perhaps on another site. So a stable charge or a level may be missing or wrong here.", "HSE06 often makes so wide a gap too narrow, by a few tenths of an eV or, in the widest, by over 2 eV, so levels may lie further from one edge or both than is given, and one just inside the true gap may be missed."]}, "run_times": {"this_property": ["Our DFT code, r²SCAN single point (28 atoms, 36 k-points): 20 s on 4 vCPUs (AMD EPYC).", "Our DFT code, HSE06 single point with band energies (28 atoms, 36 k-points, bands at 1 k-point): 1.8 min on 16 vCPUs (AMD EPYC).", "Our DFT code, r²SCAN single point with band energies (28 atoms, 80 k-points, bands at 4 k-points): 23 s on 4 vCPUs (AMD EPYC).", "Our DFT code, r²SCAN DFPT Γ-point phonons, permittivity and Born charges with their ground state (28 atoms, 80 k-points, further k-points of its own for the field's response): 2.8 min on 16 vCPUs (AMD EPYC).", "pydefect, finite-size charge corrections, 13 runs: 2 to 3 s each on 4 vCPUs (AMD EPYC), summing to 30 s.", "Its runs, timed or not, include those on the perfect crystal, and the semilocal search for the defect's structures."]}}